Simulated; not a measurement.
{"film": "hydrogenated amorphous silicon carbonitride (SiCN:H) with 39% H", "guest": "Zr", "charge": "0", "method": "Plane-wave PAW DFT in our DFT code, at Γ, in fixed periodic cells with one added atom of the guest. Many starts were proposed by a learned potential, and r²SCAN found every structure here, with a cutoff of 330 eV, coarse grids and a held total spin. Energies are single points at those structures, with a free spin and the program's search for lower electronic states, in r²SCAN, r²SCAN+rVV10 and PBEsol at 570 eV, and in HSE06 and DD-PBE0 at 510 eV. (The cutoffs are smooth, and the program's warnings quote their upper ends, 10% higher.) Another method may prefer another site, spin or path than r²SCAN's. DD-PBE0 is PBE0 with 1/ε∞ of exact exchange, here 0.3. A full shell with a wide gap was tested for a magnetic state only in r²SCAN. There is no spin–orbit coupling, and no thermal or zero-point term. A cell's highest filled and lowest empty Kohn–Sham levels are given where they lie at the guest, shifted for its images, which can put them outside the gap.", "cells": "The film is modelled by 5 periodic cells, with no surface, which were chosen from 12 for a low energy and a wide gap. Each was built from chosen groups, with no dangling bond, by Wooten, Winer and Weaire's bond switching on our own rough springs, at a chosen 1.9 g/cm³, so its chemistry is assumed, and a deposited film has more defects. The learned potential PET-MAD-S 1.6 then relaxed each, with or without a brief anneal, and kept whichever of 50 or more local disturbances lowered it, and r²SCAN+rVV10 relaxed it to zero stress. This record uses 4 of them.", "check_against_measurements": "This film and charge haven't been checked. In the method's main check, which it missed, singly charged ions' barriers in SiO₂ and As₂Se₃ were about a quarter too low. Six looser comparisons were from 56% too low to 31% too high, and four disputed or doubtful measurements were missed by factors of 2 to 9.", "known_errors": "Cells' barriers scatter by a median 21% of their mean. A missed chain leaves a barrier too high, and a missed site too low. Searched twice as hard from another seed, 11 barriers under 2.8 eV moved by a mean of 7% (37% at worst). Higher ones are usually too high: 11 moved by a mean of 12% (39% at worst), mostly downwards. The RPA, at r²SCAN's structures, differed from 113 full shells' barriers by a mean of 4%, and VASP's r²SCAN from 14 barriers by 1%. In cells four times as large, 9 barriers at charge +1 moved by a mean of 1.4%, and 3 other saddles weren't found again. Real films have rarer and deeper traps, and other defects, than a few small cells do.", "film_alone": {"atoms_in_a_cell": {"Si": 36, "N": 22, "C": 28, "H": 54}, "density_g_per_cm3": 1.89, "r²SCAN_permittivity_at_Γ_as_a_median_of_three_cells": {"static": 4.92, "optical": 3.31}, "gap_at_Γ_eV": {"r²SCAN": 4.04, "r²SCAN+rVV10": 3.95, "PBEsol": 3.52, "HSE06": 4.76, "DD-PBE0": 5.89}}, "definitions": "A cell's barrier is the highest top on the lowest chain of hops found that takes the guest from its lowest site to a site at least 10 Å away, and counts from the lowest site. The search, in r²SCAN, pulled the guest from the low sites in many directions, ran elastic bands between some of them, converged the saddles that mattered, and relaxed to both sides of each. The other methods were run only at the first site and r²SCAN's one or two highest tops, so they can miss their own highest. It's that atom's own barrier, with no field and no other defect. The charge is the whole cell's, and the barrier has no correction for its images. The film's strain energy is that of its atoms as they stand, with the guest taken away, over the untouched film. Its lasting change compares the last site with the first, each emptied and relaxed. Two of the film's atoms count as bonded up to 0.33 Å over their covalent radii's sum, unless both are Si, Ge, B or P and they share two or more N, O or C neighbours. A bond is listed as broken or made only if their distance also changes by over 0.5 Å, and a metal's contacts with metals, Si or Ge aren't listed.", "this_charge's_mean_energy_over_the_stablest_at_mid-gap_eV": {"r²SCAN": 0.0, "HSE06": 0.0}, "mean_barrier_eV": {"r²SCAN": 5.35, "r²SCAN+rVV10": 5.35, "PBEsol": 5.12, "HSE06": 5.53, "DD-PBE0": 5.64}, "methods_spread_percent_of_r²SCAN's": 10, "methods_agree_on_the_cells'_order": true, "rates": {"about": "log₁₀ of the rate a second of such a move, from each method's mean barrier, with an assumed prefactor of 10¹³ a second, no field, and the film and the charge unchanged. An error of 0.2 eV is 1.5 powers of ten at 400 °C.", "100 °C": {"r²SCAN": -59.3, "r²SCAN+rVV10": -59.3, "PBEsol": -56.2, "HSE06": -61.7, "DD-PBE0": -63.2, "r²SCAN's_slowest_and_fastest_cells": [-82.9, -44.3]}, "400 °C": {"r²SCAN": -27.1, "r²SCAN+rVV10": -27.1, "PBEsol": -25.3, "HSE06": -28.4, "DD-PBE0": -29.2, "r²SCAN's_slowest_and_fastest_cells": [-40.2, -18.8]}}, "by_cell": {"cell 1": {"search": "167 pulls (55 of them drawing together atoms of the film that had lost a bond) and 0 bands met 135 sites and 11 converged saddles, in 9,710 force calls, of which the last 7,693 gained little or nothing.", "barrier_eV": {"r²SCAN": 5.25, "r²SCAN+rVV10": 5.27, "PBEsol": 5.04, "HSE06": 5.5, "DD-PBE0": 5.58}, "r²SCAN": {"lowest_site": {"film's_bonds_changed": {"broken": {"Si–C": 1, "Si–H": 1, "N–H": 1}, "made": {"Si–H": 1}}, "neighbours_Å": "H 1.87, N 2.23, C 2.23, N 2.45, N 2.46, N 2.58, Si 2.59", "guest's_Bader_charge_e": 2.04, "cell's_moment_μB": 0, "highest_filled_level": {"over_the_film's_valence_edge_eV": 0.99, "share_on_the_guest": 0.21}, "lowest_empty_level": {"over_the_film's_valence_edge_eV": 3.42, "share_on_the_guest": 0.53}, "film's_strain_energy_eV": 8.37, "atoms_within_3.6_Å_of_the_guest_xyz": "H -1.18 1.44 0.22; N 2.09 0.65 0.41; C -0.03 -1.51 -1.64; N -2.31 -0.78 0.22; N 1.05 1.23 -1.84; N 1.08 -1.54 1.77; Si -2.23 0.15 -1.32; H 1.09 -2.24 1.02; H -0.83 0.22 2.63; H 0.86 -2.16 -1.61; Si 0.43 -0.09 -2.79; H -2.37 -1.78 0.05; H 0.50 2.04 -2.15; Si 2.48 -0.42 1.64; Si 2.45 1.72 -0.89; C -1.68 -0.36 2.99; Si -3.06 -0.32 1.71; H -1.11 2.44 2.34"}, "highest_top": {"distance_from_the_lowest_site_Å": 10.6, "film's_bonds_changed_since_then": {"broken": {"Si–H": 1, "C–H": 1}, "made": {"Si–C": 1, "Si–H": 1}}, "neighbours_Å": "H 1.81, H 1.84, H 1.95, H 2.23, C 2.35, H 2.35, H 2.44, H 2.51, H 2.54", "guest's_Bader_charge_e": 1.96, "cell's_moment_μB": 0, "lowest_empty_level": {"over_the_film's_valence_edge_eV": 1.03, "share_on_the_guest": 0.42}, "film's_strain_energy_eV": 10.46, "atoms_within_3.6_Å_of_the_guest_xyz": "H 1.25 -0.57 1.18; H 1.62 -0.77 -0.43; H 0.57 0.13 -1.86; H 0.01 -2.01 0.97; C 1.70 1.62 0.11; H -0.89 -2.07 -0.68; H -2.15 -0.22 -1.12; H -0.39 1.67 -1.74; H -2.42 0.06 0.68; H -1.56 1.34 1.48; H 0.99 2.36 -0.29; C -0.78 2.09 1.32; C -0.75 -2.52 0.33; Si 0.91 1.48 2.05; Si 2.14 0.70 -1.52; C -2.83 0.12 -0.32; N 0.14 0.26 3.06; H -2.05 -0.58 2.41; C -0.72 2.71 -1.76; H 0.73 -0.51 3.32; H -0.27 -3.48 0.12; Si -1.28 3.31 -0.07"}, "hops": [{"top_eV": 4.04, "top_is": "the highest point of a pull or a band, as no saddle converged", "neighbours_at_the_top_Å": "H 1.84, H 2.15, N 2.24, C 2.43, Si 2.45, Si 2.60, N 2.73, N 2.87", "next_site_eV": 2.0, "neighbours_there_Å": "H 1.87, H 2.06, N 2.35, Si 2.44, N 2.47, N 2.58, C 2.61, C 2.82", "guest_moves_Å": 2.0, "film's_largest_move_Å": 1.5}, {"top_eV": 2.28, "neighbours_at_the_top_Å": "H 1.85, H 2.04, N 2.35, Si 2.42, N 2.52, C 2.59, C 2.76", "next_site_eV": 1.97, "neighbours_there_Å": "H 1.83, H 2.07, H 2.14, N 2.36, C 2.55, N 2.64", "guest_moves_Å": 0.1, "film's_largest_move_Å": 1.9}, {"top_eV": 4.13, "neighbours_at_the_top_Å": "H 1.86, H 1.93, N 2.24, N 2.24, H 2.27, H 2.46", "next_site_eV": 2.38, "neighbours_there_Å": "H 1.85, H 1.85, H 2.25, N 2.31, H 2.40, N 2.50, H 2.52", "guest_moves_Å": 2.3, "film's_largest_move_Å": 2.4}, {"top_eV": 3.71, "top_is": "the highest point of a pull or a band, as no saddle converged", "neighbours_at_the_top_Å": "H 1.87, H 1.89, H 1.92, H 1.98, H 2.10, N 2.56, N 2.70", "next_site_eV": 1.68, "neighbours_there_Å": "H 1.84, H 1.86, H 1.96, H 2.02, H 2.06, N 2.48, N 2.49, C 2.56", "guest_moves_Å": 1.1, "film's_largest_move_Å": 3.1, "lesser_sites_passed": 1}, {"top_eV": 4.3, "neighbours_at_the_top_Å": "H 1.84, H 1.85, H 1.94, H 2.18, H 2.37, C 2.57, Si 2.72, N 2.77, C 2.97", "next_site_eV": 3.95, "neighbours_there_Å": "H 1.82, H 1.86, H 2.01, N 2.21, H 2.31, C 2.36, C 2.58, H 2.60", "guest_moves_Å": 3.2, "film's_largest_move_Å": 3.1, "lesser_sites_passed": 2}, {"top_eV": 5.25, "neighbours_at_the_top_Å": "H 1.81, H 1.84, H 1.95, H 2.23, C 2.35, H 2.35, H 2.44, H 2.51, H 2.54", "next_site_eV": 4.52, "neighbours_there_Å": "H 1.83, H 1.96, H 2.10, C 2.13, H 2.24, C 2.36, H 2.43, H 2.56, H 2.58", "guest_moves_Å": 3.1, "film's_largest_move_Å": 3.3, "lesser_sites_passed": 1}], "film's_bonds_changed_at_the_end": {"broken": {"Si–H": 1, "Si–C": 1, "C–H": 1}, "made": {"Si–C": 1, "Si–H": 2}}, "lasting_change_in_the_film_eV": 1.19}}, "cell 2": {"search": "11 paths that a learned potential proposed, 277 pulls (108 of them drawing together atoms of the film that had lost a bond) and 13 bands met 239 sites and 48 converged saddles, in 19,119 force calls, of which the last 8,092 gained little or nothing.", "barrier_eV": {"r²SCAN": 4.24, "r²SCAN+rVV10": 4.24, "PBEsol": 3.76, "HSE06": 4.29, "DD-PBE0": 4.44}, "r²SCAN": {"lowest_site": {"film's_bonds_changed": {"broken": {"N–H": 1, "C–H": 1}}, "neighbours_Å": "H 1.86, H 1.89, N 2.06, H 2.14, C 2.28, N 2.45, N 2.96", "guest's_Bader_charge_e": 2.17, "cell's_moment_μB": 0, "lowest_empty_level": {"over_the_film's_valence_edge_eV": 2.94, "share_on_the_guest": 0.47}, "film's_strain_energy_eV": 8.95, "atoms_within_3.6_Å_of_the_guest_xyz": "H -1.23 0.82 -1.12; H 0.84 1.23 -1.16; N 0.79 1.03 1.60; H 1.47 -1.55 -0.18; C -2.02 -0.05 1.07; N 0.04 -1.60 1.86; H 1.23 0.19 -2.31; Si 0.65 -0.19 2.83; N -1.53 -1.97 -1.59; Si 1.08 -2.61 0.89; Si -1.74 -1.74 1.88; Si -3.01 0.68 -0.28; H 2.61 1.75 -0.65; Si -1.86 1.26 2.36; H -0.32 3.31 -0.50; N 1.57 -0.47 -3.04"}, "highest_top": {"distance_from_the_lowest_site_Å": 2.4, "film's_bonds_changed_since_then": {"broken": {"Si–N": 1}, "made": {"C–H": 1}}, "neighbours_Å": "H 1.92, N 2.07, H 2.09, N 2.22, C 2.44, H 2.54", "guest's_Bader_charge_e": 2.01, "cell's_moment_μB": 0, "highest_filled_level": {"over_the_film's_valence_edge_eV": 0.64, "share_on_the_guest": 0.08}, "lowest_empty_level": {"over_the_film's_valence_edge_eV": 2.33, "share_on_the_guest": 0.37}, "film's_strain_energy_eV": 11.3, "atoms_within_3.6_Å_of_the_guest_xyz": "H 1.61 -0.33 0.99; N -2.06 -0.03 -0.10; H 1.00 -1.50 -1.06; N 1.02 1.33 -1.46; C -0.01 -2.06 1.31; H 0.73 2.17 -0.94; H 0.37 1.53 1.98; Si 0.62 -0.48 2.42; Si 0.41 -2.83 -0.46; H -1.54 1.80 2.00; H 0.89 -2.53 1.72; Si -2.77 1.03 -1.27; Si -0.13 1.46 -2.95; N -1.59 2.07 -2.13; H -1.56 -2.25 -2.05; H 2.90 -1.77 0.72; Si -3.29 -0.98 0.74"}, "hops": [{"top_eV": 3.64, "neighbours_at_the_top_Å": "H 1.85, H 1.88, H 2.19, N 2.21, N 2.33, N 2.43", "next_site_eV": 2.67, "neighbours_there_Å": "H 1.79, N 2.04, H 2.06, H 2.11, N 2.28, C 2.38", "guest_moves_Å": 2.8, "film's_largest_move_Å": 3.2, "lesser_sites_passed": 3}, {"top_eV": 4.24, "neighbours_at_the_top_Å": "H 1.92, N 2.07, H 2.09, N 2.22, C 2.44, H 2.54", "next_site_eV": 1.49, "neighbours_there_Å": "N 2.03, N 2.06, H 2.26, Si 2.63, Si 2.71, N 2.76", "guest_moves_Å": 0.9, "film's_largest_move_Å": 3.0, "lesser_sites_passed": 4}, {"top_eV": 3.66, "neighbours_at_the_top_Å": "H 1.92, N 1.98, Si 2.49, Si 2.52, N 2.64, N 2.83", "next_site_eV": 1.65, "neighbours_there_Å": "H 1.91, N 1.97, N 2.35, H 2.55, Si 2.65, Si 2.72", "guest_moves_Å": 2.4, "film's_largest_move_Å": 1.9, "lesser_sites_passed": 1}, {"top_eV": 4.08, "top_is": "the highest point of a pull or a band, as no saddle converged", "neighbours_at_the_top_Å": "N 2.05, H 2.15, H 2.32, H 2.32, Si 2.56", "next_site_eV": 2.29, "neighbours_there_Å": "H 1.90, C 2.26, N 2.37, H 2.37, H 2.39, Si 2.50, N 2.74", "guest_moves_Å": 3.1, "film's_largest_move_Å": 2.9, "lesser_sites_passed": 5}, {"top_eV": 3.52, "neighbours_at_the_top_Å": "H 1.90, Si 2.32, N 2.32, C 2.36, N 2.53, H 2.64, C 2.87", "next_site_eV": 2.29, "neighbours_there_Å": "H 1.90, C 2.25, H 2.36, N 2.37, H 2.39, Si 2.50, N 2.72", "guest_moves_Å": 0.0, "film's_largest_move_Å": 2.1, "lesser_sites_passed": 2}, {"top_eV": 3.71, "top_is": "the highest point of a pull or a band, as no saddle converged", "neighbours_at_the_top_Å": "H 1.90, H 2.19, C 2.25, H 2.34, Si 2.57", "next_site_eV": 3.49, "neighbours_there_Å": "H 1.89, H 2.04, C 2.20, H 2.48, Si 2.52", "guest_moves_Å": 2.6, "film's_largest_move_Å": 4.6}], "film's_bonds_changed_at_the_end": {"broken": {"Si–C": 1, "Si–H": 1}, "made": {"N–H": 1, "C–H": 1}}, "lasting_change_in_the_film_eV": -2.17}}, "cell 3": {"search": "10 paths that a learned potential proposed, 212 pulls (46 of them drawing together atoms of the film that had lost a bond) and 8 bands met 203 sites and 49 converged saddles, in 16,068 force calls, of which the last 8,242 gained little or nothing.", "barrier_eV": {"r²SCAN+rVV10": 7.06, "PBEsol": 7.04, "HSE06": 7.48, "DD-PBE0": 7.62}, "r²SCAN": {"lowest_site": {"film's_bonds_changed": {"broken": {"Si–N": 4, "N–H": 1}, "made": {"Si–H": 1, "Si–N": 2}}, "neighbours_Å": "N 2.09, N 2.18, N 2.24, H 2.40, N 2.47, N 2.49, Si 2.59", "guest's_Bader_charge_e": 2.21, "cell's_moment_μB": 0, "highest_filled_level": {"over_the_film's_valence_edge_eV": 0.91, "share_on_the_guest": 0.2}, "lowest_empty_level": {"over_the_film's_valence_edge_eV": 3.43, "share_on_the_guest": 0.48}, "film's_strain_energy_eV": 9.19, "atoms_within_3.6_Å_of_the_guest_xyz": "N 0.83 -1.82 0.60; N 0.62 1.28 1.66; N 0.53 -1.16 -1.84; H 2.19 0.98 -0.07; N -0.80 1.27 -1.97; N -1.91 0.52 1.51; Si -2.11 0.03 -1.50; H 1.36 -2.04 1.43; Si 1.38 -2.32 -0.94; H 0.34 -1.19 2.74; Si 2.15 1.78 1.24; H -1.13 2.22 -1.81; Si -0.77 1.60 2.54; H -2.02 -2.09 1.18; Si -2.08 -1.10 2.28; H 1.74 1.23 -2.74; Si 0.37 1.29 -3.31; Si -0.36 -1.47 -3.26"}, "highest_top": {"distance_from_the_lowest_site_Å": 8.4, "film's_bonds_changed_since_then": {"broken": {"Si–C": 2, "Si–H": 2}, "made": {"Si–N": 2, "Si–H": 1}}, "neighbours_Å": "H 1.82, H 1.98, C 2.24, N 2.38, N 2.66", "guest's_Bader_charge_e": 2.14, "cell's_moment_μB": 0, "lowest_empty_level": {"over_the_film's_valence_edge_eV": 1.55, "share_on_the_guest": 0.63}, "film's_strain_energy_eV": 12.13, "atoms_within_3.6_Å_of_the_guest_xyz": "H -0.63 -1.35 -1.06; H -0.97 1.72 -0.12; C -0.24 0.64 2.13; N -0.13 -1.94 1.38; H -1.13 -1.91 1.14; H 0.54 1.41 2.11; N -2.66 -0.11 0.06; H 1.76 1.84 -1.18; H 0.84 1.01 -2.50; H -1.15 1.10 2.50; Si -2.53 1.57 -0.36; C 1.06 1.96 -2.01; H 0.13 2.46 -1.72; H -2.83 -0.31 1.05; Si -0.03 -1.04 2.94; H 3.24 0.36 0.18"}, "hops": [{"top_eV": 4.34, "neighbours_at_the_top_Å": "H 1.85, N 2.03, N 2.12, H 2.32, N 2.35, Si 2.73, C 2.93", "next_site_eV": 3.26, "neighbours_there_Å": "H 1.97, N 2.00, N 2.13, H 2.23, N 2.37, Si 2.83", "guest_moves_Å": 2.7, "film's_largest_move_Å": 2.2, "lesser_sites_passed": 2}, {"top_eV": 6.81, "top_is": "the highest point of a pull or a band, as no saddle converged", "neighbours_at_the_top_Å": "H 1.86, H 1.86, H 2.22, H 2.43, C 2.47, C 2.75, Si 3.29", "next_site_eV": 5.3, "neighbours_there_Å": "H 1.81, H 1.93, H 2.23, H 2.29, Si 2.36, C 2.54, C 2.57", "guest_moves_Å": 2.8, "film's_largest_move_Å": 2.5, "lesser_sites_passed": 4}, {"top_eV": 6.14, "neighbours_at_the_top_Å": "H 1.78, H 1.92, H 2.23, H 2.25, H 2.32, N 2.76", "next_site_eV": 4.84, "neighbours_there_Å": "H 1.84, H 1.97, H 2.31, H 2.33, N 2.42, N 2.50, Si 2.78", "guest_moves_Å": 1.3, "film's_largest_move_Å": 2.0}, {"top_eV": 6.37, "top_is": "the highest point of a pull or a band, as no saddle converged", "neighbours_at_the_top_Å": "H 1.84, H 1.87, H 1.99, H 2.27, H 2.36, N 2.59, Si 2.79", "next_site_eV": 5.49, "neighbours_there_Å": "H 1.83, H 1.93, H 2.18, H 2.38, C 2.46, H 2.47, Si 2.61, C 2.71", "guest_moves_Å": 1.3, "film's_largest_move_Å": 3.1, "lesser_sites_passed": 1}, {"top_eV": 6.38, "top_is": "the highest point of a pull or a band, as no saddle converged", "neighbours_at_the_top_Å": "H 1.85, H 1.88, H 2.06, H 2.06, H 2.34, H 2.46, Si 2.56, C 2.59, N 2.81", "next_site_eV": 4.9, "neighbours_there_Å": "H 1.92, H 1.99, N 2.23, H 2.30, C 2.31, H 2.37, C 2.99", "guest_moves_Å": 1.6, "film's_largest_move_Å": 2.8}, {"neighbours_at_the_top_Å": "H 1.82, H 1.98, C 2.24, N 2.38, N 2.66", "next_site_eV": 4.39, "neighbours_there_Å": "H 1.85, H 2.20, N 2.26, C 2.26, C 2.30, N 2.38", "guest_moves_Å": 5.3, "film's_largest_move_Å": 5.0, "lesser_sites_passed": 3}], "film's_bonds_changed_at_the_end": {"broken": {"Si–C": 3, "Si–H": 2}, "made": {"Si–N": 3, "Si–H": 1}}, "lasting_change_in_the_film_eV": -3.53}}, "cell 4": {"search": "11 paths that a learned potential proposed, 178 pulls (56 of them drawing together atoms of the film that had lost a bond) and 4 bands met 165 sites and 57 converged saddles, in 14,778 force calls, of which the last 7,908 gained little or nothing.", "barrier_eV": {"r²SCAN": 4.79, "r²SCAN+rVV10": 4.82, "PBEsol": 4.64, "HSE06": 4.85, "DD-PBE0": 4.94}, "r²SCAN": {"lowest_site": {"film's_bonds_changed": {"broken": {"N–H": 2}}, "neighbours_Å": "H 1.88, H 1.89, N 2.12, H 2.24, N 2.42, N 2.44, N 2.55", "guest's_Bader_charge_e": 2.33, "cell's_moment_μB": 0, "lowest_empty_level": {"over_the_film's_valence_edge_eV": 2.83, "share_on_the_guest": 0.5}, "film's_strain_energy_eV": 10.37, "atoms_within_3.6_Å_of_the_guest_xyz": "H 0.42 -1.48 -1.08; H 1.80 0.59 -0.02; N -0.53 1.08 -1.74; H 0.07 1.29 1.84; N 0.06 -1.12 2.14; N -2.01 1.33 0.36; N -2.25 -1.15 -0.30; Si -0.55 0.30 2.84; H -1.88 2.01 1.09; H 1.97 -2.27 0.28; Si -1.92 1.98 -1.25; Si -2.91 -0.06 0.88; Si -0.58 0.25 -3.25; H 1.96 -1.88 1.96; Si -2.98 -0.62 -1.84; C -2.42 0.01 2.62"}, "highest_top": {"distance_from_the_lowest_site_Å": 6.0, "film's_bonds_changed_since_then": "none", "neighbours_Å": "H 1.80, H 1.84, N 2.09, H 2.25, C 2.30, H 2.33, N 2.86", "guest's_Bader_charge_e": 2.21, "cell's_moment_μB": 0, "lowest_empty_level": {"over_the_film's_valence_edge_eV": 1.41, "share_on_the_guest": 0.57}, "film's_strain_energy_eV": 11.48, "atoms_within_3.6_Å_of_the_guest_xyz": "H 0.44 -1.74 -0.23; H 1.50 1.06 -0.16; N -1.22 0.58 -1.60; H 0.49 -1.32 1.76; C 0.11 -0.40 2.26; H 0.83 0.43 2.14; Si -2.71 0.13 -0.60; N -2.56 0.75 1.03; H -1.88 -2.24 -0.30; Si -1.82 0.04 2.46; H -1.73 2.74 0.39; C -2.79 -1.67 -0.56; H 0.15 -0.63 3.33; Si -1.34 2.39 -2.10; Si -1.32 -0.55 -3.27; H 2.58 -2.05 1.42"}, "hops": [{"top_eV": 4.02, "top_is": "the highest point of a pull or a band, as no saddle converged", "neighbours_at_the_top_Å": "H 1.79, H 1.88, N 2.04, H 2.20, H 2.22, H 2.35, H 2.52", "next_site_eV": 2.59, "neighbours_there_Å": "H 1.81, H 1.87, N 2.11, N 2.19, H 2.41, H 2.52, H 2.53", "guest_moves_Å": 4.8, "film's_largest_move_Å": 5.5, "lesser_sites_passed": 2}, {"top_eV": 2.81, "neighbours_at_the_top_Å": "H 1.84, H 1.84, N 2.08, N 2.25, H 2.37, H 2.48", "next_site_eV": 1.98, "neighbours_there_Å": "H 1.87, H 1.88, N 2.03, N 2.35, H 2.38, H 2.40, H 2.41, H 2.63", "guest_moves_Å": 0.6, "film's_largest_move_Å": 3.3}, {"top_eV": 4.79, "neighbours_at_the_top_Å": "H 1.80, H 1.84, N 2.09, H 2.25, C 2.30, H 2.33, N 2.86", "next_site_eV": 1.74, "neighbours_there_Å": "H 1.87, H 1.88, H 2.07, N 2.11, N 2.32, N 2.77", "guest_moves_Å": 5.5, "film's_largest_move_Å": 7.2, "lesser_sites_passed": 1}, {"top_eV": 3.2, "neighbours_at_the_top_Å": "H 1.80, H 1.85, N 1.98, H 2.28, H 2.39", "next_site_eV": 2.66, "neighbours_there_Å": "H 1.84, H 1.84, N 1.97, H 2.34, H 2.40, H 2.48, H 2.52, H 2.56", "guest_moves_Å": 2.8, "film's_largest_move_Å": 3.9}, {"top_eV": 2.86, "neighbours_at_the_top_Å": "H 1.83, H 1.83, N 1.95, H 2.44, H 2.48", "next_site_eV": 0.0, "neighbours_there_Å": "H 1.88, H 1.89, N 2.11, H 2.21, N 2.41, N 2.43, N 2.59", "guest_moves_Å": 3.4, "film's_largest_move_Å": 4.4}], "film's_bonds_changed_at_the_end": "none", "lasting_change_in_the_film_eV": -0.01}}}, "doubts": ["Some of these results are doubtful; see the notes after them."], "notes_on_the_results": {"doubts": ["In cell 1 the guest leaves the film damaged, so a lower way probably exists, which may be a collective one.", "In the single step over the highest top in cell 2, one of the film's atoms moves 3.0 Å, and the guest only 0.1 Å. That may be what frees the guest, or a lower chain may avoid it."]}, "run_times": ["further relaxations at one charge, in r²SCAN at the searches' cutoff, in our DFT code, 4 runs (141 atoms): 103 to 160 s each on one H100.", "a stretch of the search for hops, in r²SCAN at the searches' cutoff, in our DFT code, 8 runs (141 atoms): 295 to 1,121 s each on one H100.", "searches for saddles and their ends with a learned potential, and not DFT, 8 runs (141 atoms): 944 to 1,186 s each on one shared H100.", "single points in r²SCAN, with the search for lower states, in our DFT code, 16 runs (140 to 141 atoms): 145 to 943 s each on 8 vCPUs (AMD EPYC 9755).", "single points in r²SCAN, then r²SCAN+rVV10, then PBEsol, with the search for lower states, in our DFT code, 9 runs (141 atoms): 137 to 274 s each on 8 vCPUs (AMD EPYC 9755).", "single points in HSE06, then DD-PBE0, with the search for lower states, in our DFT code, 9 runs (141 atoms): 26 to 43 s each on one H100.", "relaxations of the film with the guest taken out, in r²SCAN at the searches' cutoff, in our DFT code, 4 runs (140 atoms): 424 to 558 s each on 4 vCPUs (AMD EPYC 9755).", "saddles from proposed paths, in r²SCAN at the searches' cutoff, in our DFT code, 3 runs (141 atoms): 350 to 426 s each on one H100.", "bands that could complete a lower chain, in r²SCAN at the searches' cutoff, in our DFT code (141 atoms): 140 s on one H100."]}